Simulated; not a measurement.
{"formula": "Eu3Sb5O12", "space_group": "I-43m", "property": "magnetic ground state among collinear orders", "method": {"name": "r²SCAN", "program": "dft", "known_error": "On compounds whose moments are Eu's in our tests, it told rightly whether a magnet has a net moment or is an antiferromagnet in 40 of 65, gave a net moment to 25 of the 51 antiferromagnets, and gave moments to all 6 that have no magnetic order. Its competing phases and elements may have used any of our builds. Put on one zero, their energies agreed within 0.13 meV per atom in nine of ten, but about one magnetic run in fifty ended in another state."}, "notes": ["The moments are spins alone, and a site's is that within a sphere whose radius is about 0.4 of its atom's shortest bond.", "A label such as O1 counts that element's sites, in the structure's order.", "The values with spin–orbit coupling rest on a further run, with no atom moved and the spins started along c. All the others leave it out.", "r²SCAN puts Eu's filled 4f levels too high, which narrows the gap of a compound of divalent Eu or closes it, and its volume can be 5% too small. It also binds trivalent Eu too weakly, by about 0.6 eV for each Eu atom beyond its usual error, in our test against measurement.", "Beside the open 4f shell of trivalent Ce, Eu or Yb, the gap in r²SCAN usually opens at the 4f levels, and was 4 to 8 times too narrow in our tests on five oxides."], "caution": "Some of these results are doubtful; see the notes after them.", "structure": {"cell": {"a": 10.908}, "sites": [["Eu", "12d", 0.25, 0.5, 0], ["Sb", "8c", 0.245, 0.245, 0.245], ["Sb", "12e", 0.2801, 0, 0], ["O", "24g", 0.0995, 0.0995, 0.392], ["O", "24g", 0.1381, 0.1381, 0.664]], "relaxed_in": "r²SCAN", "starting_structure": "a calculated one from the Materials Project"}, "values": {"magnetic_order": "ferromagnetic", "kind_of_order_is_decided_in_this_method": false, "net_moment_μB_per_formula_unit": 18.0, "magnetisation_T": 0.65, "site_moments_μB": {"Eu": 5.96, "O1": -0.04, "O2": -0.03}, "with_spin_orbit": {"sizes_of_spin_moments_μB": {"Eu": 5.93}, "net_spin_moment_μB_per_formula_unit": 17.93}, "without_it_on_the_same_k_points": {"sizes_of_spin_moments_μB": {"Eu": 5.96}, "net_spin_moment_μB_per_formula_unit": 18.0}, "list_of_orders": [{"order": "parallel spins", "energy_meV_per_magnetic_atom": 0}, {"order": "spins opposed in 1/3 of the Eu–Eu pairs at 3.86 Å and 1/3 at 5.45 Å", "energy_meV_per_magnetic_atom": 0.4}, {"order": "spins opposed in 2/3 of the Eu–Eu pairs at 3.86 Å and none at 5.45 Å", "energy_meV_per_magnetic_atom": 0.5}, {"order": "spins opposed in all of the Eu–Eu pairs at 3.86 Å and none at 5.45 Å", "energy_meV_per_magnetic_atom": 0.6}]}, "ground_state": {"method": "r²SCAN", "program": "dft", "energy_above_hull_meV_per_atom": 14}, "notes_on_the_results": {"notes": ["By their coarse meshes of k-points, the list's energies can be several meV off.", "The lowest orders that were compared lie within 1 meV per magnetic atom of each other, so in this method the crystal would order only below about 10 K, if at all, unless other pairs of spins couple more strongly.", "Its Eu has a moment of about 6 μB, which marks it as trivalent, or nearly so. The real trivalent ion has no moment in its ground state, since its orbital moment, which is left out here, cancels its spin. r²SCAN also puts its one empty majority-spin 4f level at or just above the Fermi level, which closes any real gap or makes it far too narrow.", "The magnetic order is undecided, since the lowest states are too close to rank with confidence. One of them has a net moment of 12.0 μB per formula unit, and the values are for another.", "This is the lowest state found from eight collinear starts. The list's distances and energies, per Eu, are from rougher runs with fewer k-points, on the structure relaxed from parallel spins. With the full k-points, and relaxed only where that promised a gain, the best other state lies 0.4 meV per Eu higher. The list leaves out further states, from +0.6 up.", "The ground state's band edges weren't searched for again with spin–orbit coupling, so its gap with that may be too wide."]}}